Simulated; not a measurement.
{"formula": "KPbAsCl6", "space_group": "P312", "property": "refractive index and optical absorption", "method": {"name": "r²SCAN+rVV10 by independent particles, moved to HSE06's gap, without excitons, local fields, phonons or spin–orbit coupling", "program": "dft", "known_error": "In our tests on 54 crystals with direct gaps over 1.2 eV, it missed the refractive index measured below the gap by 3% on average, while Abbe numbers were about a quarter too high, and absorption near the edge was often only half the measured."}, "notes": ["If p, d or f levels of Pb form a band edge, spin–orbit coupling mixes them, which can brighten a weak or forbidden transition, though not one that parity forbids, and can shrink the spread between polarisations.", "The onsets share the error of HSE06's gap. In our tests on ten halides of Tl or Pb, HSE06 without spin–orbit coupling missed the measured gap by 0.3 eV on average, either way.", "In our tests on five halides of Tl or Pb, HSE06's gap with the coupling was 0.4 to 1.0 eV narrower than the measured one.", "The remaining notes are on the crystal's structure and ground state.", "Without spin–orbit coupling, the gap in r²SCAN+rVV10 of a halide of Tl or Pb is typically about 10% too narrow.", "With spin–orbit coupling a gap in r²SCAN+rVV10 is usually too narrow, so it needn't be nearer the real one than the gap without."], "caution": "Some of these results are doubtful; see the notes after them.", "values": {"refractive_index_at_long_wavelengths": 1.97, "electronic_permittivity": 3.87, "refractive_index_at_589_nm": 2.04, "refractive_index_at_589_nm_by_polarisation": {"across c": 2.06, "along c": 2.01}, "birefringence_at_long_wavelengths": 0.045, "birefringence_at_589_nm": 0.052, "abbe_number": 17, "onset_of_direct_absorption_at_1_per_μm_eV": 4.03, "onset_above_band_gap_eV": 0.14, "onset_of_direct_absorption_at_10_per_μm_eV": 4.27, "direct_absorption_at_589_nm_per_μm": 0, "efficiency_of_an_ideal_solar_cell_0.5_μm_thick_by_direct_absorption_percent": 0.0}, "structure": {"cell": {"a": 7.035, "c": 6.404}, "sites": [["K", "1a", 0, 0, 0], ["Pb", "1d", "1/3", "2/3", 0.5], ["As", "1f", "2/3", "1/3", 0.5], ["Cl", "6l", 0.3843, 0.0405, 0.7318]], "relaxed_in": "r²SCAN+rVV10", "starting_structure": "a calculated one from the Alexandria database"}, "ground_state": {"method": "r²SCAN+rVV10", "program": "dft", "energy_above_hull_meV_per_atom": 86, "magnetic_order": "none"}, "notes_on_the_results": {"notes": ["Every transition is moved up by 0.60 eV, which makes the least direct gap 3.90 eV, as in HSE06. That is also its band gap.", "The transition across r²SCAN+rVV10's least direct gap, at A, is weak: its Kane energy 2|p|²/m is 0.51 eV, as a mean over polarisations (0.00 across c and 1.5 along c). The first transition at that point whose mean Kane energy is 1 eV or more lies 0.53 eV higher.", "Some polarisation reaches 1 per μm at 3.92 eV, and at 4.16 eV all of them do, a spread of 0.24 eV. By axis, it is first reached at 4.16 eV across c and 3.92 eV along c.", "Up to 11 eV, the mean ε₂, smoothed by 0.1 eV, has peaks of 6.1 at 4.8 eV and 12 at 6.4 eV.", "Spin–orbit coupling, which is left out, narrows the least direct gap by 0.23 eV, and may move the onsets by as much."]}, "run_times": {"this_property": ["HSE06 single point with band energies (9 atoms, 3×3×3 k-mesh, bands at 5 k-points): 16 s on 16 vCPUs (Intel Xeon).", "r²SCAN+rVV10 single point with independent-particle optics (9 atoms, 80 k-points, 89 bands, k·p interpolation between the k-points): 32 s on 4 vCPUs (Intel Xeon).", "r²SCAN+rVV10 single point with independent-particle optics (9 atoms, 80 k-points, 1 k-point for the optics, 21 empty bands): 27 s on 4 vCPUs (Intel Xeon).", "Together these used 8.2 vCPU-minutes."]}}